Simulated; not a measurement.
{"formula": "TaSe3", "space_group": "P2_1/m", "property": "Seebeck coefficient against doping and temperature", "of": {"carriers": "electrons"}, "method": {"name": "Boltzmann equation at a constant relaxation time, on HSE06's bands with spin–orbit coupling, as our own script fitted them to its levels and r²SCAN's", "program": "The DFT code and BoltzTraP2 26.3.1", "known_error": "In our tests on five undoped semimetals at 300 K, it had the wrong sign in two, and missed the measured coefficients by 8 to 79 μV/K, while it gave another, Fe₂VAl, a false gap of about 1 eV. In later tests with the DFT code on ScAs and WSi₂, whose bands overlap by over 1 eV, it had the right signs, and missed their small coefficients by up to 7 μV/K. In our tests on 16 doped crystals with gaps under 1 eV in r²SCAN, it missed 66 measured coefficients by 20 μV/K in the median, and nine in ten by under 70. Our checks add no k-points between the lines that a note describes, so a value can occasionally be off by several times what they show, above all where many bands cross near an edge, as in a supercell."}, "notes": ["Each mass is that of one parabolic band with as many electrons and the same conductivity or Seebeck coefficient. Those are of the electrons alone, and count the undoped crystal's own among them.", "The values without an axis are for grains of all orientations side by side. In so low a symmetry the axes are the conductivity's principal ones, which are found anew at each doping and temperature.", "While one sign of carrier conducts, the coefficient depends on how the relaxation time changes with energy, and not on its length. The second set of values has scattering in proportion to the density of states, which in doped crystals missed measurements by more, nearly always falling short, and sometimes had the wrong sign. Among undoped semimetals it had the measured sign in CoSi, NbP, NbAs, TaAs and ScAs, but on r²SCAN's bands not in Fe₂VAl.", "Doping only moves the Fermi level in the static crystal's bands, which is crude at 10²¹ per cm³. Phonon drag and polarons are left out, and whether the crystal can be so doped or so heated isn't calculated."], "caution": "Some of these results are doubtful; see the notes after them.", "structure": {"cell": {"a": 9.895, "b": 3.51, "c": 10.503, "beta": 106.57}, "sites": [["Ta", "2e", 0.048, 0.25, 0.3288], ["Ta", "2e", 0.3746, 0.25, 0.8072], ["Se", "2e", 0.119, 0.25, 0.601], ["Se", "2e", 0.4253, 0.25, 0.0852], ["Se", "2e", 0.5795, 0.25, 0.3632], ["Se", "2e", 0.7425, 0.25, 0.6132], ["Se", "2e", 0.798, 0.25, 0.1319], ["Se", "2e", 0.9218, 0.25, 0.8447]], "relaxed_in": "r²SCAN+rVV10", "starting_structure": "a calculated one from the Materials Project"}, "values": {"net_doping_per_cm3": [1e+18, 1e+19, 1e+20, 1e+21], "seebeck_coefficient_microvolt_per_K": {"300 K": [37, 25, -58, -4], "600 K": [18, 13, -30, -15], "900 K": [5, 3, -20, -28]}, "seebeck_coefficient_with_scattering_by_density_of_states_microvolt_per_K": {"300 K": [-57, -57, -42, -2], "600 K": [-64, -65, -69, -7], "900 K": [-77, -78, -80, -15]}, "seebeck_coefficient_by_axis_microvolt_per_K": {"best conducting": {"300 K": [61, 49, -55, -7], "600 K": [19, 14, -29, -20], "900 K": [-5, -7, -29, -36]}, "second": {"300 K": [-60, -64, -67, -1], "600 K": [-47, -50, -69, -2], "900 K": [-29, -33, -53, -7]}, "third": {"300 K": [122, 106, -45, 8], "600 K": [137, 132, 68, 2], "900 K": [108, 108, 92, -9]}}, "conductivity_over_relaxation_time_1e18_per_ohm_m_s": {"300 K": [4.5, 4.5, 5.8, 28], "600 K": [8.6, 8.6, 9.0, 28], "900 K": [12, 12, 13, 27]}, "conductivity_over_relaxation_time_by_axis_1e18_per_ohm_m_s": {"best conducting": {"300 K": [9.2, 9.0, 11, 61], "600 K": [17, 17, 17, 60], "900 K": [23, 24, 24, 59]}, "second": {"300 K": [3.3, 3.4, 5.6, 17], "600 K": [6.0, 6.0, 7.1, 17], "900 K": [8.3, 8.4, 9.0, 17]}, "third": {"300 K": [1.1, 1.1, 1.2, 6.1], "600 K": [3.1, 3.0, 2.6, 6.2], "900 K": [5.1, 5.0, 4.6, 6.1]}}, "undoped_seebeck_coefficient_microvolt_per_K": {"300 K": 38, "600 K": 18, "900 K": 5}, "undoped_seebeck_coefficient_with_scattering_by_density_of_states_microvolt_per_K": {"300 K": -57, "600 K": -64, "900 K": -77}, "undoped_seebeck_coefficient_by_axis_microvolt_per_K": {"best conducting": {"300 K": 62, "600 K": 19, "900 K": -5}, "second": {"300 K": -59, "600 K": -47, "900 K": -29}, "third": {"300 K": 124, "600 K": 137, "900 K": 108}}, "undoped_conductivity_over_relaxation_time_1e18_per_ohm_m_s": {"300 K": 4.5, "600 K": 8.6, "900 K": 12}, "undoped_conductivity_over_relaxation_time_by_axis_1e18_per_ohm_m_s": {"best conducting": {"300 K": 9.2, "600 K": 17, "900 K": 23}, "second": {"300 K": 3.3, "600 K": 6.0, "900 K": 8.3}, "third": {"300 K": 1.1, "600 K": 3.1, "900 K": 5.1}}, "undoped_carriers_of_each_sign_per_cm3": {"300 K": 4.5e+19, "600 K": 1.1e+20, "900 K": 1.8e+20}, "fermi_level_above_the_conduction_band_bottom_eV": {"300 K": [0.05, 0.05, 0.1, 0.48], "600 K": [0.08, 0.08, 0.11, 0.47], "900 K": [0.1, 0.1, 0.13, 0.47]}, "conductivity_mass_in_electron_masses": {"300 K": [0.5, 0.51, 0.55, 1.0], "600 K": [0.61, 0.61, 0.64, 1.0], "900 K": [0.69, 0.69, 0.71, 1.0]}, "seebeck_mass_in_electron_masses": {"300 K": [0.71, 0.7, 0.69, null], "600 K": [0.7, 0.69, 0.69, 0.25], "900 K": [0.64, 0.64, 0.63, 0.33]}, "highest_power_factor_over_relaxation_time_1e10_W_per_m_K2_s": {"300 K": 3.0, "600 K": 5.6, "900 K": 5.4}, "doping_at_that_power_factor_per_cm3": {"300 K": 2e+20, "600 K": 4e+20, "900 K": 5e+20}, "seebeck_coefficient_at_that_power_factor_microvolt_per_K": {"300 K": -56, "600 K": -62, "900 K": -55}, "overlap_of_these_bands_eV": 0.05}, "ground_state": {"method": "r²SCAN+rVV10", "program": "dft", "energy_above_hull_meV_per_atom": 0, "magnetic_order": "none"}, "notes_on_the_results": {"notes": ["The bands are r²SCAN's, corrected by a fit to HSE06's own levels at 48 k-points. Near the edges the fit misses a point that is left out of it by about 19 meV, on average.", "The bands have an overlap of 0.05 eV, against an overlap of 0.09 eV in r²SCAN with spin–orbit coupling. A narrow gap or an overlap can change much with the method, and these results with it. HSE06 was made self-consistent on a thin k-mesh, which can widen a narrow gap by about 0.05 eV.", "Within 0.3 eV of their bottom, the conduction bands have minima at the zone-boundary point k = (0.5, 0, 0) (one valley). Here k is in the reciprocal axes of the conventional cell. Valleys with a barrier of under 15 meV between them count as one. Where two bands cross, the interpolation can make the crossing look like a valley.", "The sums count the calculated bands' states within 1.2 eV of the band edges, with BoltzTraP2's limit on the Fermi function's argument (fd._FD_XMAX) set to 60. For the second set, our script finds the mean squared velocity at each energy in bins of 0.005 meV, on up to eight randomly shifted k-meshes.", "BoltzTraP2 interpolated the bands from 1,614 k-points that symmetry leaves distinct, and misses further points near the edges by about 2 meV. The crystal's lattice planes lie up to 10.1 Å apart, so each k-point near a band edge was put on a line of 12 across the zone, at right angles to those planes. As a check, the sums were repeated with lines of half as many, and with a Fourier series that is smoother from one line to the next, and on a coarser mesh of the interpolated bands, each time with other random shifts. That changes the given tables of Seebeck coefficients and conductivities by 1% or less, with a coefficient's size taken as at least 86 μV/K and at most 500. Any that it changes by over 5%, or doesn't give, is null, as is an axis's coefficient wherever its conductivity is. So is any mass or power factor that rests on one, or itself changes by over 10%, or whose best doping isn't settled.", "If the real crystal has a gap, even HSE06 may leave it too narrow or closed, since the structure was relaxed without one, which can move the bonds that set it.", "The undoped crystal's own electrons and holes change the coefficient by 10 μV/K or more up to 10²⁰ per cm³ at 300 K, up to 10²⁰ at 600 K and up to 10²⁰ at 900 K, and the second set's often at heavier doping and lower temperature too. Those values, of which some even have their sign reversed, hang on the overlap, and on giving electrons and holes the same relaxation time.", "The undoped values hang on the overlap, and the coefficient above all on the assumption that electrons and holes have the same relaxation time. At 300, 600 and 900 K the two sets disagree even in its sign, so the bands alone don't settle it.", "The highest power factor is sought among the dopings of 10¹⁷ to 10²¹ per cm³ that give the coefficient the carriers' own sign, and leave the Fermi level within 0.5 eV of the overlap. At 300, 600 and 900 K its coefficient is under 100 μV/K in size, so the carriers' own conduction of heat would leave a poor thermoelectric.", "The remaining notes are on the crystal's structure and ground state.", "The ground state's bands, in r²SCAN+rVV10, touch or overlap only slightly, and that functional can close a real gap."]}, "run_times": {"this_property": ["r²SCAN single point (16 atoms, 36 k-points): 15 s on 4 vCPUs (AMD EPYC).", "r²SCAN single point (16 atoms, 264 k-points): 16 s on 16 vCPUs (AMD EPYC).", "r²SCAN single point with band energies, 3 runs (16 atoms, 140 k-points): from 10 s (bands at 30 k-points) to 53 s (bands at 187 k-points) on 16 vCPUs, summing to 78 s.", "r²SCAN+SOC single point with band energies, 33 runs (16 atoms, 144 k-points): from 41 s (bands at 5 k-points) to 5.3 min (bands at 65 k-points) on 16 vCPUs, summing to 64 min.", "Gaussian-process model of a hybrid's correction to the bands, 4 runs: 2 to 3 s each on 4 vCPUs (Intel Xeon), summing to 9 s.", "HSE06+SOC single point with band energies, 7 runs (16 atoms, 15 k-points, bands at 6 k-points, light settings): 4.0 to 6.5 min each on 32 vCPUs (AMD EPYC), summing to 38 min.", "BoltzTraP2, band interpolation and Boltzmann transport, 4 runs (16 atoms, 10 bands): from 26 s to 63 s (both of those: 1,614 irreducible k-points) on 4 vCPUs (AMD EPYC), summing to 3.3 min.", "BoltzTraP2, band interpolation and search for valleys (16 atoms, 10 bands, 530 irreducible k-points): 13 s on 4 vCPUs (AMD EPYC).", "Together these used 38 vCPU-hours."]}}